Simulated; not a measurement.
{"formula": "VMoRh6", "space_group": "P4/mmm", "property": "Bader charges", "method": {"name": "r²SCAN, with Bader's analysis of the density", "program": "our DFT code", "known_error": "In our tests on over 100 crystals, our DFT code's and VASP's mean charges of an element differed by 0.01 e in the median, and by about 0.3 e at most, in perchlorates, where our DFT code's match a calculation with all the electrons."}, "notes": ["A Bader charge is not an oxidation state: in a salt it's usually smaller, and in an alloy it also counts how the atoms share the space.", "Our own script averages the atoms' charges, and gives any maximum of the density on a bond between two like atoms of a non-metal or metalloid to those atoms.", "Electrons between the atoms, as in an electride, count as an atom's unless the density has a maximum there."], "values": {"mean_charges_e": {"V": 1.29, "Mo": 1.04, "Rh": -0.39}, "mean_basin_volumes_Å3": {"V": 9.3, "Mo": 12.4, "Rh": 14.7}}, "structure": {"cell": {"a": 5.377, "c": 3.804}, "sites": [["V", "1a", 0, 0, 0], ["Mo", "1c", 0.5, 0.5, 0], ["Rh", "2f", 0, 0.5, 0], ["Rh", "4k", 0.2487, 0.2487, 0.5]], "relaxed_in": "r²SCAN", "starting_structure": "a calculated one from the Alexandria database"}, "ground_state": {"method": "r²SCAN", "program": "our DFT code", "energy_above_hull_meV_per_atom": 29, "magnetic_order": "none"}, "run_times": {"this_property": ["Our DFT code, r²SCAN single point with Bader charges (8 atoms, 784 k-points): 38 s on 4 vCPUs (Intel Xeon)."]}}